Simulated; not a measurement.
{"formula": "Rb4Np3O10", "space_group": "I4/mmm", "property": "Mössbauer parameters", "of": {"nucleus": "237Np"}, "method": {"name": "r²SCAN", "program": "dft", "known_error": "In our tests its isomer shifts missed 6 measured ones by 6 mm/s on average, of a range of 92."}, "notes": ["The parameters are for atoms at rest. They are calculated with harder PAW data than usual. Velocities are for the γ ray of 59.54 keV. They are calculated without the U, on the structure and in the magnetic order that r²SCAN+U gave. The coupling is eQVzz, for the ground level's tabulated quadrupole moment Q of +3886 mb (Stone, IAEA, INDC(NDS)-0833, 2021). A site's number counts its element's sites in the structure's order.", "The isomer shift is against NpAl₂, from the density at the nucleus by a straight line that is fitted to the measured shifts of 6 sites. So few sites, of which only one is in a metal, make the known error itself unsure. The one of Np(VI) was missed by 16 mm/s when it was left out of the fit. We haven't compared this nucleus's calculated couplings with measured ones.", "Spin–orbit coupling is left out, which can move the gradients at and beside Np. In our tests it moved some heavy elements' by next to nothing, and Bi's in Bi₂Se₃ by over half.", "The gradients are those of the magnetic state, whose order, uneven filling of the orbitals or slight distortion can give a site a gradient or an asymmetry that the structure's symmetry forbids.", "The remaining notes are on the crystal's structure and ground state.", "The ground state's moments on neptunium are the spins alone, without the orbital moments that spin–orbit coupling brings. The real moments on neptunium, and their order, may be quite different, or they may vanish.", "r²SCAN+U can choose the wrong magnetic order, or give one to a crystal that really has none."], "caution": "The crystal's structure or ground state is in some doubt; see the notes after the results.", "structure": {"cell": {"a": 4.335, "c": 31.284}, "sites": [["Rb", "4e", 0, 0, 0.2934], ["Rb", "4e", 0, 0, 0.4304], ["Np", "2a", 0, 0, 0], ["Np", "4e", 0, 0, 0.139], ["O", "4c", 0, 0.5, 0], ["O", "4e", 0, 0, 0.0763], ["O", "4e", 0, 0, 0.2], ["O", "8g", 0, 0.5, 0.1394]], "relaxed_in": "r²SCAN+U (U = 1 eV on Np)", "starting_structure": "a calculated one from the Alexandria database"}, "values": {"sites": {"Np1": {"isomer_shift_mm_per_s": -13, "quadrupole_coupling_mm_per_s": null}, "Np2": {"isomer_shift_mm_per_s": -56, "quadrupole_coupling_mm_per_s": null}}, "mean_isomer_shift_mm_per_s": -42}, "ground_state": {"method": "r²SCAN+U", "program": "dft", "energy_above_hull_meV_per_atom": 39, "magnetic_order": "ferromagnetic", "kind_of_order_is_decided_in_this_method": false}, "notes_on_the_results": {"notes": ["At Np1 the calculation gives a quadrupole coupling eQVzz of +74.80 mm/s, from Vzz = +38.2 along c (towards a neighbouring O) and η = 0.00, with Vzz in 10²¹ V/m².", "At Np2 the calculation gives a quadrupole coupling eQVzz of +64.66 mm/s, from Vzz = +33.0 along c (towards a neighbouring O) and η = 0.04, with Vzz in 10²¹ V/m².", "No quadrupole coupling is given as a value, since the f shell may be partly filled, and this calculation can't be relied on for which of its orbitals are filled.", "No hyperfine field is given, since at Np it usually comes mostly from the 5f electrons' orbital moment, which needs spin–orbit coupling.", "The remaining notes are on the crystal's structure and ground state.", "The magnetic order is undecided, since the lowest states are too close to rank with confidence.", "The electrons with a U may settle in several states, and this is the lowest that a search found in this cell.", "The crystal comes out as a metal with its U, which suits insulators: a U favours moments, and an order of charges or orbitals that would open a gap can be missed."]}, "run_times": {"this_property": ["r²SCAN single point (17 atoms, 48 k-points, spin-polarised): 4.5 min on 4 vCPUs (Intel Xeon).", "r²SCAN single point (17 atoms, 336 k-points, spin-polarised): 8.1 min on 16 vCPUs (Intel Xeon).", "r²SCAN single point with electric field gradients (17 atoms, 726 k-points, spin-polarised, 800 eV cutoff): 15 min on 32 vCPUs (Intel Xeon).", "r²SCAN single point with electric field gradients (17 atoms, 336 k-points, spin-polarised, 800 eV cutoff): 17 min on 16 vCPUs (Intel Xeon).", "Together these used 15 vCPU-hours."]}}